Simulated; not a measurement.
{"formula": "ThOTe", "space_group": "P4/nmm", "property": "relaxed structure and ground state", "method": {"name": "r²SCAN0", "program": "dft", "in_general": "The crystal is relaxed with density functional theory in a plane-wave PAW code, using r²SCAN0, a hybrid of r²SCAN with a quarter of exact exchange, with spin. DFT starts from a learned potential's guess (PET-MAD or PET-OMat) where that lies near the starting structure, and from the starting structure too where the guess goes far. A few collinear magnetic orders are tried wherever a moment survives, and the relaxation keeps the starting symmetry unless such an order lowers it. All this is at 0 K, for perfectly ordered crystals, without zero-point energy, spin–orbit coupling, a Hubbard U or long-range dispersion forces. Here r²SCAN relaxes each crystal first and searches its magnetic orders. r²SCAN0 then relaxes it again on a coarser k-mesh, and its energy is corrected to the usual mesh by the change that r²SCAN shows between the two. In HSE06, where we tested it, that leaves an error of about 2 meV per atom in an insulator, and up to 20 in a metal. Where both functionals give a crystal no moments and a gap of over 0.15 eV, and r²SCAN shows that the coarser mesh displaces its structure, that is corrected in the same way.", "caveats": ["r²SCAN0 is meant for wide gaps. In our tests, those that it put under 5 eV were 0.8 eV too wide on average.", "Spin–orbit coupling, which is left out, may narrow this gap. In our tests on 257 tellurides, pooled over methods from PBE and r²SCAN to hybrids and G₀W₀, it took 0.2 eV off the gap in the median, and up to 0.6."]}, "notes": ["Thorium has no stable isotope, so this crystal is radioactive."], "structure": {"origin_choice": 2, "cell": {"a": 4.025, "c": 8.981}, "sites": [["Th", "2c", 0.25, 0.25, 0.146], ["O", "2a", 0.75, 0.25, 0], ["Te", "2c", 0.25, 0.25, 0.6739]], "relaxed_in": "r²SCAN0", "starting_structure": "a measured one from the Crystallography Open Database", "before_relaxation": {"space_group": "P4/nmm", "origin_choice": 2, "cell": {"a": 4.128, "c": 7.558}, "sites": [["Th", "2c", 0.25, 0.25, 0.1708], ["O", "2a", 0.75, 0.25, 0], ["Te", "2c", 0.25, 0.25, 0.6348]]}}, "values": {"volume_Å3_per_atom": 24.25, "density_g_per_cm3": 8.57, "formation_energy_eV_per_atom": -3.036, "band_gap_eV": 2.33, "least_direct_gap_eV": 2.33, "magnetic_order": "none"}, "measured": ["Measured at an unlisted temperature: a = 4.128 Å and c = 7.558 Å (Beck and Dausch, Zeitschrift für anorganische und allgemeine Chemie 571, 162, 1989; COD 1539644). The relaxed volume is 13.0% larger. In the measured cell, the relaxed fractional coordinates put every atom within 0.30 Å of its measured place."], "notes_on_the_results": {"notes": ["Relaxed ThOTe: space group P4/nmm, 6 atoms in the primitive cell, 24.25 Å³ per atom, 8.57 g/cm³", "Neighbours: Th has 4 O at 2.40 Å and 4 Te at 3.27 Å [ThO₄Te₄ square antiprism; 1 more Te at 4.24 Å]. O has 4 Th at 2.40 Å. Te has 4 Th at 3.27 Å. The shortest Th–Th distance is 3.87 Å.", "The strongest bonds, judged by their lengths, form layers, and the shortest contact between those is Te–Te at 4.23 Å.", "DFT ends in this structure both from the starting structure and from a learned potential's guess. Those two relaxations were in r²SCAN, from whose result r²SCAN0 went on.", "Formation energy: −3.036 eV per atom, from fcc Th (space group Fm-3m), O₂ molecules and trigonal Te (space group P3_121).", "Magnetism: no moments.", "r²SCAN had relaxed the crystal to 24.40 Å³ per atom.", "Band gap (r²SCAN0): 2.33 eV, direct, at Γ. Spin–orbit coupling, which is left out, may narrow this gap. In our tests on 257 tellurides, pooled over methods from PBE and r²SCAN to hybrids and G₀W₀, it took 0.2 eV off the gap in the median, and up to 0.6. On this structure r²SCAN's gap is 1.08 eV, and direct. r²SCAN0 is meant for wide gaps. In our tests, those that it put under 5 eV were 0.8 eV too wide on average."]}, "run_times": {"this_calculation": ["r²SCAN single point, 4 runs (6 atoms): from 6 s (64 k-points, spin-polarised) to 14 s (512 k-points) on 4 vCPUs (AMD EPYC), summing to 35 s.", "r²SCAN relaxation, 5 runs (6 atoms): from 8 s (128 k-points, 2 steps) to 15 s (294 k-points, 3 steps) on 4 vCPUs, summing to 57 s.", "r²SCAN0 relaxation (6 atoms, 75 k-points, 5 steps): 54 s on 16 vCPUs (Intel Xeon).", "r²SCAN single point with band energies, 2 runs (6 atoms, 64 k-points): 7 s (bands at 3 k-points) and 15 s (bands at 63 k-points) on 4 vCPUs (AMD EPYC).", "r²SCAN0 single point (6 atoms, 147 k-points): 11 s on 16 vCPUs (AMD EPYC).", "Together these used 25 vCPU-minutes."]}}